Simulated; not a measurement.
{"formula": "Am2TiO4", "space_group": "I4/mmm", "property": "magnetic ground state among collinear orders", "method": {"name": "r²SCAN+U (U = 1.4 eV on Ti)", "program": "dft", "known_error": "On oxides and halides with a U in our tests, it told rightly whether a magnet has a net moment or is an antiferromagnet in 158 of 184, missed measured ordered moments by 0.3 μB on average, and gave an order to 10 of 11 that really have none."}, "notes": ["The moments are spins alone, and a site's is that within a sphere whose radius is about 0.4 of its atom's shortest bond.", "A label such as O1 counts that element's sites, in the structure's order.", "The values with spin–orbit coupling rest on a further run, with no atom moved and the spins started along c. All the others leave it out.", "Rough estimates, from structures that learned potentials relaxed, put some other structures of this formula higher, and DFT didn't calculate them.", "Nearly all the compounds of Am from which the hull is built are copies of like elements' compounds, so a missing competing phase is likelier than usual.", "A partly filled 5f shell has several states in r²SCAN, and a calculation can end in one that is up to 0.1 eV per atom above the lowest, with another gap and another ranking of the magnetic orders. In our tests against measurement, r²SCAN bound trivalent americium too weakly, by about 0.8 eV for each Am atom, and tetravalent by 0.4. So it can make americium divalent where it really isn't.", "The moments on americium are the spins alone, without the orbital moment. In trivalent americium, the usual kind, the orbital moment cancels the spin, so americium may really have no moment."], "caution": "Some of these results are doubtful; see the notes after them.", "structure": {"cell": {"a": 3.906, "c": 12.349}, "sites": [["Am", "4e", 0, 0, 0.3552], ["Ti", "2a", 0, 0, 0], ["O", "4c", 0, 0.5, 0], ["O", "4e", 0, 0, 0.1636]], "relaxed_in": "r²SCAN+U (U = 1.4 eV on Ti)", "starting_structure": "a guess, made by putting other elements into another crystal's structure, with its cell estimated from like compounds, by learned potentials and a fit to DFT's volumes"}, "values": {"magnetic_order": "ferromagnetic", "kind_of_order_is_decided_in_this_method": false, "net_moment_μB_per_formula_unit": 14.0, "magnetisation_T": 1.73, "site_moments_μB": {"Am": 5.93, "Ti": 0.34, "O1": -0.03, "O2": -0.06}, "spin_polarisation_at_fermi_level_percent": null, "with_spin_orbit": {"sizes_of_spin_moments_μB": {"Am": 5.72, "Ti": 0.38}, "net_spin_moment_μB_per_formula_unit": 13.67}, "without_it_on_the_same_k_points": {"sizes_of_spin_moments_μB": {"Am": 5.93, "Ti": 0.33}, "net_spin_moment_μB_per_formula_unit": 13.98}, "list_of_orders": [{"order": "parallel spins", "energy_meV_per_magnetic_atom": 0}, {"order": "spins opposed in all of the Am–Am pairs at 3.58 Å, half at 3.79 Å, none at 5.30 Å and none at 5.52 Å", "energy_meV_per_magnetic_atom": 4.7}, {"order": "spins opposed in all of the Am–Am pairs at 3.58 Å, all at 3.79 Å, all at 5.30 Å and none at 5.52 Å", "energy_meV_per_magnetic_atom": 9.8}, {"order": "spins opposed in none of the Am–Am pairs at 3.58 Å, all at 3.79 Å, none at 5.30 Å and none at 5.52 Å", "energy_meV_per_magnetic_atom": 10.0}]}, "ground_state": {"method": "r²SCAN+U", "program": "dft", "energy_above_hull_meV_per_atom": 3}, "notes_on_the_results": {"notes": ["By their coarse meshes of k-points, the list's energies can be several meV off.", "The magnetic order is undecided, since the lowest states are too close to rank with confidence. One of them has opposed spins and no net moment, and the values are for another. The pairs that O bridges at over 140° are Ti–O–Ti at 3.91 Å (180°); Am–O–Ti at 4.39 Å (180°); and Am–O–Am at 5.30 Å (180°) and 5.52 Å (170°).", "This is the lowest state found from 12 collinear starts. The list's distances and energies, per Am, are from rougher runs with fewer k-points, on the structure relaxed from parallel spins. With the two compared states relaxed and with the full k-points, the best other state lies 3.3 meV per Am higher. The list leaves out further states, from +12.3 up.", "The electrons with a U may settle in several states, and this is the lowest that a search found in this cell.", "r²SCAN puts the filled 5f levels of americium too high and the empty ones too low, which can close a gap, and then makes its magnetic order and spin polarisation unreliable.", "The crystal comes out as a metal with its U, which suits insulators: a U favours moments, and an order of charges or orbitals that would open a gap can be missed.", "No value is given for the spin polarisation at the Fermi level, since the states vary too steeply with energy there for an average to describe them."]}}